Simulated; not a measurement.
{"material": "amorphous Sr₀.₉Ta₀.₁O₁.₁₅ on 4H-SiC", "family": "amorphous insulators on GaN and silicon carbide", "design": {"channel": "4H-SiC", "host": "Sr", "guest": "Ta", "share": 0.1, "nitrogen": 0}, "what": "one periodic stack of amorphous Sr₀.₉Ta₀.₁O₁.₁₅ and 4H-SiC(0001), with two interfaces", "formula": "Sr39Ta4C120H24O61Si120", "method": "Quenched from the melt with the learned potential PET-MAD, and partly relaxed in r²SCAN with the channel's inner planes held. The barriers use this stack's line-up, HSE06 edges for the channel, and dielectric-dependent PBE0 edges for the vibrating glass. The channel is two mirrored halves, whose backs are capped with hydrogen and face each other across a gap.", "check_against_measurements": {"summary": "Barriers for holes were compared with 18 photoemission values from three groups, mostly of simple oxides on GaN. A change of insulator within one group's values was 0.63 eV off, against 1.03 eV for predicting no change, but among the metal oxides alone it was hardly better than predicting no change. Barriers for electrons failed the same check (1.6 eV off, no better than no change), and oxynitrides, the interface's own dipole and the other properties are unchecked.", "properties": {"barrier for holes": {"bar": "missed, with an error in a change of 0.63 eV, where 0.5 was allowed and predicting no change gives 1.03", "least_change_taken_as_resolved": "0.65 eV"}}, "failed": {"barrier for electrons": "an error in a change of 1.63 eV, against a bar of 0.50 and 1.60 for predicting no change"}}, "known_limit": "Against 12 measured cases on GaN and SiC, ten of this method's conduction edges were within about 0.8 eV, as often high as low. MgO's was about 3 eV too low, and that of an oxide of Al and Ti 1.5 eV too high. So a change in the barrier for electrons between insulators was no better than predicting none.", "caveats": ["By our own rule, a cell is partly crystallised if its cations' strongest Bragg peak is over half a perfect crystal's. Glassy ones have 0.15 to 0.4 of it, and some lie between.", "The hybrid's gaps of these glasses can miss those of real films by about 2 eV either way. Silica's is 9.9 eV against a measured 8.9 (Afanas'ev and Stesmans, 2000), and MgO's barriers on GaN are 2.3 eV for holes and 0.1 for electrons, against a measured 1.2 and 2.8 (Supardan and colleagues, 2019)."], "quench_ps": 13.8, "partly_crystallised": false, "strongest_bragg_peak_of_the_cations": 0.269, "barriers_ev": {"electrons": -0.486, "holes": 1.74}, "r2scan_gap_at_one_k_point_ev": 0.341, "largest_force_left_ev_angstrom": 0.048, "structure_from_learned_potential": {"lattice_angstrom": [[9.228, 5.328, 0.0], [-9.228, 5.328, 0.0], [0.0, 0.0, 51.098]], "sites_fractional": [["Si", 0.9995, 0.5021, 0.5373], ["Si", 0.1665, 0.8356, 0.5389], ["Si", 0.0032, 0.0056, 0.539], ["Si", 0.1671, 0.3334, 0.5257], ["Si", 0.3281, 0.6693, 0.5373], ["Si", 0.3415, 0.1754, 0.538], ["Si", 0.4987, 0.5035, 0.5372], ["Si", 0.6696, 0.8358, 0.5389], ["Si", 0.5016, 0.0013, 0.5269], ["Si", 0.6714, 0.3375, 0.5363], ["Si", 0.832, 0.6694, 0.5386], ["Si", 0.8337, 0.1659, 0.5371], ["C", 0.1644, 0.6691, 0.5244], ["C", 0.3342, 0.0037, 0.5244], ["C", 0.1713, 0.1674, 0.524], ["C", 0.3325, 0.5042, 0.5232], ["C", 0.4999, 0.8321, 0.5243], ["C", 0.5038, 0.338, 0.5242], ["C", 0.6657, 0.6691, 0.5246], ["C", 0.8353, 0.0017, 0.5249], ["C", 0.6696, 0.1691, 0.5231], ["C", 0.8357, 0.5036, 0.5242], ["C", 0.0014, 0.8375, 0.5256], ["C", 0.9988, 0.3337, 0.5235], ["Si", 0.1653, 0.6672, 0.4876], ["Si", 0.3322, 0.0005, 0.4867], ["Si", 0.1673, 0.1651, 0.4864], ["Si", 0.3344, 0.502, 0.4861], ["Si", 0.5001, 0.8319, 0.4866], ["Si", 0.5013, 0.3348, 0.4875], ["Si", 0.6675, 0.6673, 0.4879], ["Si", 0.8336, 0.9992, 0.4879], ["Si", 0.6679, 0.1677, 0.4861], ["Si", 0.8339, 0.502, 0.4875], ["Si", 0.9993, 0.8332, 0.4883], ["Si", 0.9986, 0.3335, 0.4862], ["C", 0.1667, 0.5, 0.4748], ["C", 0.3333, 0.8333, 0.4748], ["C", 0.1667, 1.0, 0.4748], ["C", 0.3333, 0.3333, 0.4748], ["C", 0.5, 0.6667, 0.4748], ["C", 0.5, 0.1667, 0.4748], ["C", 0.6667, 0.5, 0.4748], ["C", 0.8333, 0.8333, 0.4748], ["C", 0.6667, 1.0, 0.4748], ["C", 0.8333, 0.3333, 0.4748], ["C", 0.0, 0.6667, 0.4748], ["C", 0.0, 0.1667, 0.4748], ["Si", 0.1667, 0.5, 0.4378], ["Si", 0.3333, 0.8333, 0.4378], ["Si", 0.1667, 1.0, 0.4378], ["Si", 0.3333, 0.3333, 0.4378], ["Si", 0.5, 0.6667, 0.4378], ["Si", 0.5, 0.1667, 0.4378], ["Si", 0.6667, 0.5, 0.4378], ["Si", 0.8333, 0.8333, 0.4378], ["Si", 0.6667, 1.0, 0.4378], ["Si", 0.8333, 0.3333, 0.4378], ["Si", 0.0, 0.6667, 0.4378], ["Si", 0.0, 0.1667, 0.4378], ["C", 0.1667, 0.6667, 0.4254], ["C", 0.3333, 0.0, 0.4254], ["C", 0.1667, 0.1667, 0.4254], ["C", 0.3333, 0.5, 0.4254], ["C", 0.5, 0.8333, 0.4254], ["C", 0.5, 0.3333, 0.4254], ["C", 0.6667, 0.6667, 0.4254], ["C", 0.8333, 0.0, 0.4254], ["C", 0.6667, 0.1667, 0.4254], ["C", 0.8333, 0.5, 0.4254], ["C", 0.0, 0.8333, 0.4254], ["C", 0.0, 0.3333, 0.4254], ["Si", 0.1667, 0.6667, 0.3885], ["Si", 0.3333, 0.0, 0.3885], ["Si", 0.1667, 0.1667, 0.3885], ["Si", 0.3333, 0.5, 0.3885], ["Si", 0.5, 0.8333, 0.3885], ["Si", 0.5, 0.3333, 0.3885], ["Si", 0.6667, 0.6667, 0.3885], ["Si", 0.8333, 0.0, 0.3885], ["Si", 0.6667, 0.1667, 0.3885], ["Si", 0.8333, 0.5, 0.3885], ["Si", 0.0, 0.8333, 0.3885], ["Si", 0.0, 0.3333, 0.3885], ["C", 1.0, 0.5, 0.3763], ["C", 0.1667, 0.8333, 0.3763], ["C", 0.0, 0.0, 0.3763], ["C", 0.1667, 0.3333, 0.3763], ["C", 0.3333, 0.6667, 0.3763], ["C", 0.3333, 0.1667, 0.3763], ["C", 0.5, 0.5, 0.3763], ["C", 0.6667, 0.8333, 0.3763], ["C", 0.5, 1.0, 0.3763], ["C", 0.6667, 0.3333, 0.3763], ["C", 0.8333, 0.6667, 0.3763], ["C", 0.8333, 0.1667, 0.3763], ["Si", 1.0, 0.5, 0.3392], ["Si", 0.1667, 0.8333, 0.3392], ["Si", 0.0, 0.0, 0.3392], ["Si", 0.1667, 0.3333, 0.3392], ["Si", 0.3333, 0.6667, 0.3392], ["Si", 0.3333, 0.1667, 0.3392], ["Si", 0.5, 0.5, 0.3392], ["Si", 0.6667, 0.8333, 0.3392], ["Si", 0.5, 1.0, 0.3392], ["Si", 0.6667, 0.3333, 0.3392], ["Si", 0.8333, 0.6667, 0.3392], ["Si", 0.8333, 0.1667, 0.3392], ["C", 0.1667, 0.6667, 0.3269], ["C", 0.3333, 0.0, 0.3269], ["C", 0.1667, 0.1667, 0.3269], ["C", 0.3333, 0.5, 0.3269], ["C", 0.5, 0.8333, 0.3269], ["C", 0.5, 0.3333, 0.3269], ["C", 0.6667, 0.6667, 0.3269], ["C", 0.8333, 0.0, 0.3269], ["C", 0.6667, 0.1667, 0.3269], ["C", 0.8333, 0.5, 0.3269], ["C", 0.0, 0.8333, 0.3269], ["C", 0.0, 0.3333, 0.3269], ["H", 0.1667, 0.6667, 0.3059], ["H", 0.3333, 0.0, 0.3059], ["H", 0.1667, 0.1667, 0.3059], ["H", 0.3333, 0.5, 0.3059], ["H", 0.5, 0.8333, 0.3059], ["H", 0.5, 0.3333, 0.3059], ["H", 0.6667, 0.6667, 0.3059], ["H", 0.8333, 0.0, 0.3059], ["H", 0.6667, 0.1667, 0.3059], ["H", 0.8333, 0.5, 0.3059], ["H", 0.0, 0.8333, 0.3059], ["H", 0.0, 0.3333, 0.3059], ["Si", 0.0026, 0.5098, 0.9995], ["Si", 0.1766, 0.8395, 0.9992], ["Si", 0.0065, 0.0021, 0.9982], ["Si", 0.1596, 0.339, 0.9976], ["Si", 0.3323, 0.6657, 0.01], ["Si", 0.3375, 0.1689, 0.9991], ["Si", 0.4963, 0.4967, 0.9977], ["Si", 0.6565, 0.8242, 0.9981], ["Si", 0.5017, 0.0037, 0.9997], ["Si", 0.6709, 0.335, 0.9976], ["Si", 0.8328, 0.6721, 0.9982], ["Si", 0.8303, 0.1604, 0.9976], ["C", 0.168, 0.6702, 0.0138], ["C", 0.3368, 0.0038, 0.0129], ["C", 0.1687, 0.1733, 0.0109], ["C", 0.3311, 0.4976, 0.0123], ["C", 0.499, 0.8349, 0.0131], ["C", 0.5035, 0.3352, 0.0114], ["C", 0.6627, 0.6641, 0.0116], ["C", 0.8311, 0.994, 0.0105], ["C", 0.6688, 0.1678, 0.0116], ["C", 0.8335, 0.5044, 0.0113], ["C", 0.0047, 0.8349, 0.0113], ["C", 0.9947, 0.3348, 0.0112], ["Si", 0.1655, 0.6673, 0.0505], ["Si", 0.3339, 0.0014, 0.0492], ["Si", 0.1666, 0.1677, 0.0482], ["Si", 0.3329, 0.4976, 0.0499], ["Si", 0.5014, 0.8351, 0.0502], ["Si", 0.5016, 0.3339, 0.0484], ["Si", 0.6666, 0.6661, 0.0485], ["Si", 0.8332, 0.9986, 0.0481], ["Si", 0.6674, 0.1678, 0.0485], ["Si", 0.8324, 0.5002, 0.0484], ["Si", 0.0008, 0.8339, 0.0484], ["Si", 0.9981, 0.3325, 0.0484], ["C", 0.1667, 0.5, 0.0615], ["C", 0.3333, 0.8333, 0.0615], ["C", 0.1667, 1.0, 0.0615], ["C", 0.3333, 0.3333, 0.0615], ["C", 0.5, 0.6667, 0.0615], ["C", 0.5, 0.1667, 0.0615], ["C", 0.6667, 0.5, 0.0615], ["C", 0.8333, 0.8333, 0.0615], ["C", 0.6667, 1.0, 0.0615], ["C", 0.8333, 0.3333, 0.0615], ["C", 0.0, 0.6667, 0.0615], ["C", 0.0, 0.1667, 0.0615], ["Si", 0.1667, 0.5, 0.0985], ["Si", 0.3333, 0.8333, 0.0985], ["Si", 0.1667, 1.0, 0.0985], ["Si", 0.3333, 0.3333, 0.0985], ["Si", 0.5, 0.6667, 0.0985], ["Si", 0.5, 0.1667, 0.0985], ["Si", 0.6667, 0.5, 0.0985], ["Si", 0.8333, 0.8333, 0.0985], ["Si", 0.6667, 1.0, 0.0985], ["Si", 0.8333, 0.3333, 0.0985], ["Si", 0.0, 0.6667, 0.0985], ["Si", 0.0, 0.1667, 0.0985], ["C", 0.1667, 0.6667, 0.1109], ["C", 0.3333, 0.0, 0.1109], ["C", 0.1667, 0.1667, 0.1109], ["C", 0.3333, 0.5, 0.1109], ["C", 0.5, 0.8333, 0.1109], ["C", 0.5, 0.3333, 0.1109], ["C", 0.6667, 0.6667, 0.1109], ["C", 0.8333, 0.0, 0.1109], ["C", 0.6667, 0.1667, 0.1109], ["C", 0.8333, 0.5, 0.1109], ["C", 0.0, 0.8333, 0.1109], ["C", 0.0, 0.3333, 0.1109], ["Si", 0.1667, 0.6667, 0.1478], ["Si", 0.3333, 0.0, 0.1478], ["Si", 0.1667, 0.1667, 0.1478], ["Si", 0.3333, 0.5, 0.1478], ["Si", 0.5, 0.8333, 0.1478], ["Si", 0.5, 0.3333, 0.1478], ["Si", 0.6667, 0.6667, 0.1478], ["Si", 0.8333, 0.0, 0.1478], ["Si", 0.6667, 0.1667, 0.1478], ["Si", 0.8333, 0.5, 0.1478], ["Si", 0.0, 0.8333, 0.1478], ["Si", 0.0, 0.3333, 0.1478], ["C", 1.0, 0.5, 0.16], ["C", 0.1667, 0.8333, 0.16], ["C", 0.0, 0.0, 0.16], ["C", 0.1667, 0.3333, 0.16], ["C", 0.3333, 0.6667, 0.16], ["C", 0.3333, 0.1667, 0.16], ["C", 0.5, 0.5, 0.16], ["C", 0.6667, 0.8333, 0.16], ["C", 0.5, 1.0, 0.16], ["C", 0.6667, 0.3333, 0.16], ["C", 0.8333, 0.6667, 0.16], ["C", 0.8333, 0.1667, 0.16], ["Si", 1.0, 0.5, 0.1971], ["Si", 0.1667, 0.8333, 0.1971], ["Si", 0.0, 0.0, 0.1971], ["Si", 0.1667, 0.3333, 0.1971], ["Si", 0.3333, 0.6667, 0.1971], ["Si", 0.3333, 0.1667, 0.1971], ["Si", 0.5, 0.5, 0.1971], ["Si", 0.6667, 0.8333, 0.1971], ["Si", 0.5, 1.0, 0.1971], ["Si", 0.6667, 0.3333, 0.1971], ["Si", 0.8333, 0.6667, 0.1971], ["Si", 0.8333, 0.1667, 0.1971], ["C", 0.1667, 0.6667, 0.2094], ["C", 0.3333, 0.0, 0.2094], ["C", 0.1667, 0.1667, 0.2094], ["C", 0.3333, 0.5, 0.2094], ["C", 0.5, 0.8333, 0.2094], ["C", 0.5, 0.3333, 0.2094], ["C", 0.6667, 0.6667, 0.2094], ["C", 0.8333, 0.0, 0.2094], ["C", 0.6667, 0.1667, 0.2094], ["C", 0.8333, 0.5, 0.2094], ["C", 0.0, 0.8333, 0.2094], ["C", 0.0, 0.3333, 0.2094], ["H", 0.1667, 0.6667, 0.2304], ["H", 0.3333, 0.0, 0.2304], ["H", 0.1667, 0.1667, 0.2304], ["H", 0.3333, 0.5, 0.2304], ["H", 0.5, 0.8333, 0.2304], ["H", 0.5, 0.3333, 0.2304], ["H", 0.6667, 0.6667, 0.2304], ["H", 0.8333, 0.0, 0.2304], ["H", 0.6667, 0.1667, 0.2304], ["H", 0.8333, 0.5, 0.2304], ["H", 0.0, 0.8333, 0.2304], ["H", 0.0, 0.3333, 0.2304], ["Ta", 0.1784, 0.9913, 0.664], ["Sr", 0.4768, 0.8878, 0.8717], ["Sr", 0.0237, 0.7562, 0.9374], ["O", 0.828, 0.6864, 0.9665], ["Sr", 0.448, 0.1598, 0.7071], ["O", 0.665, 0.8422, 0.57], ["O", 0.2798, 0.1163, 0.8397], ["O", 0.0611, 0.7316, 0.7852], ["O", 0.9723, 0.4583, 0.6781], ["Sr", 0.329, 0.3033, 0.7744], ["O", 0.683, 0.6226, 0.8948], ["O", 0.6814, 0.334, 0.9655], ["O", 0.6822, 0.3257, 0.5673], ["O", 0.6795, 0.2787, 0.6795], ["Sr", 0.4667, 0.4914, 0.8748], ["Sr", 0.2098, 0.2185, 0.941], ["O", 0.3279, 0.9512, 0.6795], ["Sr", 0.6236, 0.4624, 0.5977], ["O", 0.7004, 0.6417, 0.6887], ["O", 0.0678, 0.7788, 0.6564], ["O", 0.0206, 0.0332, 0.5699], ["Sr", 0.0879, 0.3285, 0.6557], ["O", 0.8421, 0.3591, 0.7917], ["Sr", 0.8326, 0.5732, 0.8072], ["Sr", 0.2022, 0.1579, 0.6082], ["O", 0.151, 0.0444, 0.7686], ["O", 0.6168, 0.8031, 0.9671], ["O", 0.8611, 0.9913, 0.8047], ["O", 0.869, 0.4978, 0.6134], ["Sr", 0.2033, 0.6878, 0.6914], ["O", 0.189, 0.8496, 0.5697], ["Sr", 0.8169, 0.5295, 0.8738], ["Ta", 0.8385, 0.3275, 0.5967], ["O", 0.3879, 0.2682, 0.9037], ["O", 0.2884, 0.0243, 0.6284], ["Sr", 0.8097, 0.8415, 0.8726], ["Sr", 0.3172, 0.9157, 0.7811], ["O", 0.4114, 0.8445, 0.6199], ["O", 0.1407, 0.335, 0.756], ["O", 0.8938, 0.4595, 0.7294], ["O", 0.1522, 0.3604, 0.9663], ["Sr", 0.9421, 0.0831, 0.7603], ["Sr", 0.8455, 0.9084, 0.6879], ["O", 0.2864, 0.5095, 0.6864], ["Sr", 0.4702, 0.4926, 0.6626], ["O", 0.9079, 0.7416, 0.8438], ["Sr", 0.4919, 0.1384, 0.9375], ["Sr", 0.8286, 0.5656, 0.6593], ["Ta", 0.8354, 0.3126, 0.7021], ["O", 0.6727, 0.1723, 0.7276], ["O", 0.3063, 0.4216, 0.6217], ["Sr", 0.9238, 0.3631, 0.9421], ["Sr", 0.2278, 0.0313, 0.8873], ["O", 0.3214, 0.661, 0.5683], ["Sr", 0.5162, 0.0526, 0.6485], ["Sr", 0.487, 0.6884, 0.6043], ["O", 0.8219, 0.6669, 0.5697], ["Sr", 0.63, 0.7627, 0.805], ["O", 0.0024, 0.9643, 0.9061], ["Sr", 0.8211, 0.9442, 0.9423], ["Sr", 0.4453, 0.024, 0.5879], ["O", 0.8331, 0.1833, 0.568], ["Sr", 0.852, 0.8531, 0.6019], ["Sr", 0.37, 0.7659, 0.9497], ["O", 0.4432, 0.341, 0.7337], ["O", 0.3462, 0.1636, 0.9677], ["Sr", 0.6711, 0.3445, 0.7594], ["O", 0.0273, 0.5506, 0.9688], ["O", 0.2057, 0.8378, 0.9683], ["O", 0.5551, 0.7418, 0.8518], ["O", 0.0886, 0.9779, 0.699], ["O", 0.0225, 0.006, 0.9665], ["Sr", 0.6159, 0.6097, 0.7317], ["O", 0.3492, 0.1773, 0.5692], ["O", 0.5462, 0.918, 0.7849], ["Sr", 0.6536, 0.5097, 0.9379], ["O", 0.5842, 0.4029, 0.8425], ["O", 0.9823, 0.3038, 0.613], ["O", 0.4697, 0.4968, 0.5678], ["O", 0.2871, 0.8289, 0.7366], ["Sr", 0.1495, 0.7385, 0.6132], ["Sr", 0.2061, 0.2913, 0.7124], ["O", 0.0315, 0.0218, 0.6443], ["O", 0.8945, 0.5212, 0.9138], ["O", 0.9996, 0.4805, 0.5686], ["O", 0.6493, 0.5663, 0.7784], ["O", 0.9218, 0.1944, 0.6966], ["O", 0.8276, 0.1458, 0.9659], ["O", 0.5604, 0.1057, 0.8454], ["O", 0.6606, 0.2007, 0.6125], ["O", 0.6694, 0.6509, 0.6275], ["Sr", 0.1864, 0.4147, 0.5834], ["O", 0.3522, 0.9048, 0.9083], ["Sr", 0.051, 0.9392, 0.813], ["Sr", 0.7317, 0.1217, 0.8098], ["Sr", 0.0599, 0.8382, 0.7401], ["O", 0.3081, 0.2073, 0.6718], ["O", 0.4727, 0.4848, 0.9666], ["Ta", 0.4772, 0.2098, 0.8322], ["Sr", 0.5622, 0.9223, 0.7389], ["Sr", 0.0602, 0.5035, 0.7661], ["O", 0.7615, 0.8777, 0.7335], ["O", 0.4837, 0.1956, 0.7961], ["O", 0.5055, 0.9914, 0.9684]]}, "structure_after_r2scan": {"lattice_angstrom": [[9.228, 5.328, 0.0], [-9.228, 5.328, 0.0], [0.0, 0.0, 51.098]], "sites_fractional": [["Si", 0.9992, 0.4997, 0.5378], ["Si", 0.1641, 0.8317, 0.5387], ["Si", 0.0021, 0.0028, 0.5391], ["Si", 0.1667, 0.3314, 0.5261], ["Si", 0.3254, 0.6647, 0.5375], ["Si", 0.3418, 0.1722, 0.5383], ["Si", 0.4973, 0.5003, 0.537], ["Si", 0.6684, 0.8332, 0.539], ["Si", 0.5012, 0.9993, 0.5278], ["Si", 0.6706, 0.3337, 0.5367], ["Si", 0.8309, 0.666, 0.5388], ["Si", 0.8344, 0.163, 0.5365], ["C", 0.1633, 0.6665, 0.5245], ["C", 0.3331, 0.0006, 0.5247], ["C", 0.1708, 0.1656, 0.5244], ["C", 0.3322, 0.5019, 0.5231], ["C", 0.4985, 0.8298, 0.5249], ["C", 0.5037, 0.3355, 0.5246], ["C", 0.665, 0.6668, 0.5249], ["C", 0.8343, 0.9985, 0.5249], ["C", 0.6693, 0.1665, 0.5233], ["C", 0.8348, 0.5007, 0.5247], ["C", 0.9999, 0.8348, 0.5258], ["C", 0.9987, 0.3323, 0.5235], ["Si", 0.1648, 0.6665, 0.4877], ["Si", 0.3325, 0.0, 0.4868], ["Si", 0.1674, 0.1651, 0.4865], ["Si", 0.334, 0.5015, 0.4861], ["Si", 0.4997, 0.8318, 0.4868], ["Si", 0.5015, 0.3344, 0.4877], ["Si", 0.6675, 0.6669, 0.4881], ["Si", 0.8334, 0.9984, 0.4879], ["Si", 0.6676, 0.1671, 0.4862], ["Si", 0.8338, 0.5016, 0.4878], ["Si", 0.9987, 0.8325, 0.4884], ["Si", 0.9988, 0.3334, 0.4862], ["C", 0.1667, 0.5, 0.4748], ["C", 0.3333, 0.8333, 0.4748], ["C", 0.1667, 1.0, 0.4748], ["C", 0.3333, 0.3333, 0.4748], ["C", 0.5, 0.6667, 0.4748], ["C", 0.5, 0.1667, 0.4748], ["C", 0.6667, 0.5, 0.4748], ["C", 0.8333, 0.8333, 0.4748], ["C", 0.6667, 1.0, 0.4748], ["C", 0.8333, 0.3333, 0.4748], ["C", 0.0, 0.6667, 0.4748], ["C", 0.0, 0.1667, 0.4748], ["Si", 0.1667, 0.5, 0.4378], ["Si", 0.3333, 0.8333, 0.4378], ["Si", 0.1667, 1.0, 0.4378], ["Si", 0.3333, 0.3333, 0.4378], ["Si", 0.5, 0.6667, 0.4378], ["Si", 0.5, 0.1667, 0.4378], ["Si", 0.6667, 0.5, 0.4378], ["Si", 0.8333, 0.8333, 0.4378], ["Si", 0.6667, 1.0, 0.4378], ["Si", 0.8333, 0.3333, 0.4378], ["Si", 0.0, 0.6667, 0.4378], ["Si", 0.0, 0.1667, 0.4378], ["C", 0.1667, 0.6667, 0.4254], ["C", 0.3333, 0.0, 0.4254], ["C", 0.1667, 0.1667, 0.4254], ["C", 0.3333, 0.5, 0.4254], ["C", 0.5, 0.8333, 0.4254], ["C", 0.5, 0.3333, 0.4254], ["C", 0.6667, 0.6667, 0.4254], ["C", 0.8333, 0.0, 0.4254], ["C", 0.6667, 0.1667, 0.4254], ["C", 0.8333, 0.5, 0.4254], ["C", 0.0, 0.8333, 0.4254], ["C", 0.0, 0.3333, 0.4254], ["Si", 0.1667, 0.6667, 0.3885], ["Si", 0.3333, 0.0, 0.3885], ["Si", 0.1667, 0.1667, 0.3885], ["Si", 0.3333, 0.5, 0.3885], ["Si", 0.5, 0.8333, 0.3885], ["Si", 0.5, 0.3333, 0.3885], ["Si", 0.6667, 0.6667, 0.3885], ["Si", 0.8333, 0.0, 0.3885], ["Si", 0.6667, 0.1667, 0.3885], ["Si", 0.8333, 0.5, 0.3885], ["Si", 0.0, 0.8333, 0.3885], ["Si", 0.0, 0.3333, 0.3885], ["C", 1.0, 0.5, 0.3763], ["C", 0.1667, 0.8333, 0.3763], ["C", 0.0, 0.0, 0.3763], ["C", 0.1667, 0.3333, 0.3763], ["C", 0.3333, 0.6667, 0.3763], ["C", 0.3333, 0.1667, 0.3763], ["C", 0.5, 0.5, 0.3763], ["C", 0.6667, 0.8333, 0.3763], ["C", 0.5, 1.0, 0.3763], ["C", 0.6667, 0.3333, 0.3763], ["C", 0.8333, 0.6667, 0.3763], ["C", 0.8333, 0.1667, 0.3763], ["Si", 1.0, 0.5, 0.3392], ["Si", 0.1667, 0.8333, 0.3392], ["Si", 0.0, 0.0, 0.3392], ["Si", 0.1667, 0.3333, 0.3392], ["Si", 0.3333, 0.6667, 0.3392], ["Si", 0.3333, 0.1667, 0.3392], ["Si", 0.5, 0.5, 0.3392], ["Si", 0.6667, 0.8333, 0.3392], ["Si", 0.5, 1.0, 0.3392], ["Si", 0.6667, 0.3333, 0.3392], ["Si", 0.8333, 0.6667, 0.3392], ["Si", 0.8333, 0.1667, 0.3392], ["C", 0.1667, 0.6667, 0.3269], ["C", 0.3333, 0.0, 0.3269], ["C", 0.1667, 0.1667, 0.3269], ["C", 0.3333, 0.5, 0.3269], ["C", 0.5, 0.8333, 0.3269], ["C", 0.5, 0.3333, 0.3269], ["C", 0.6667, 0.6667, 0.3269], ["C", 0.8333, 0.0, 0.3269], ["C", 0.6667, 0.1667, 0.3269], ["C", 0.8333, 0.5, 0.3269], ["C", 0.0, 0.8333, 0.3269], ["C", 0.0, 0.3333, 0.3269], ["H", 0.1667, 0.6667, 0.3059], ["H", 0.3333, 0.0, 0.3059], ["H", 0.1667, 0.1667, 0.3059], ["H", 0.3333, 0.5, 0.3059], ["H", 0.5, 0.8333, 0.3059], ["H", 0.5, 0.3333, 0.3059], ["H", 0.6667, 0.6667, 0.3059], ["H", 0.8333, 0.0, 0.3059], ["H", 0.6667, 0.1667, 0.3059], ["H", 0.8333, 0.5, 0.3059], ["H", 0.0, 0.8333, 0.3059], ["H", 0.0, 0.3333, 0.3059], ["Si", 0.9996, 0.5069, 1.0], ["Si", 0.1748, 0.838, 0.9992], ["Si", 0.0065, 0.0016, 0.9989], ["Si", 0.1599, 0.3384, 0.9986], ["Si", 0.3312, 0.6647, 0.0099], ["Si", 0.3382, 0.1675, 0.9997], ["Si", 0.4932, 0.4954, 0.999], ["Si", 0.6558, 0.823, 0.9987], ["Si", 0.5003, 0.0018, 0.0004], ["Si", 0.6699, 0.3339, 0.9981], ["Si", 0.8319, 0.6706, 0.9988], ["Si", 0.8289, 0.1588, 0.9978], ["C", 0.1665, 0.6685, 0.0136], ["C", 0.3351, 0.0018, 0.013], ["C", 0.1695, 0.1726, 0.0111], ["C", 0.3295, 0.4972, 0.013], ["C", 0.4984, 0.8335, 0.0133], ["C", 0.5029, 0.3344, 0.0118], ["C", 0.6619, 0.6628, 0.0118], ["C", 0.8308, 0.9934, 0.0106], ["C", 0.668, 0.1667, 0.0116], ["C", 0.832, 0.5031, 0.0116], ["C", 0.0035, 0.8337, 0.0114], ["C", 0.9935, 0.333, 0.0113], ["Si", 0.1655, 0.667, 0.0505], ["Si", 0.3335, 0.0009, 0.0492], ["Si", 0.1669, 0.1678, 0.0484], ["Si", 0.3326, 0.498, 0.0502], ["Si", 0.5008, 0.8344, 0.0504], ["Si", 0.5015, 0.3337, 0.0486], ["Si", 0.6665, 0.6657, 0.0486], ["Si", 0.833, 0.9983, 0.0481], ["Si", 0.6671, 0.1676, 0.0486], ["Si", 0.8321, 0.4998, 0.0486], ["Si", 0.0008, 0.8337, 0.0485], ["Si", 0.9976, 0.3321, 0.0485], ["C", 0.1667, 0.5, 0.0615], ["C", 0.3333, 0.8333, 0.0615], ["C", 0.1667, 1.0, 0.0615], ["C", 0.3333, 0.3333, 0.0615], ["C", 0.5, 0.6667, 0.0615], ["C", 0.5, 0.1667, 0.0615], ["C", 0.6667, 0.5, 0.0615], ["C", 0.8333, 0.8333, 0.0615], ["C", 0.6667, 1.0, 0.0615], ["C", 0.8333, 0.3333, 0.0615], ["C", 0.0, 0.6667, 0.0615], ["C", 0.0, 0.1667, 0.0615], ["Si", 0.1667, 0.5, 0.0985], ["Si", 0.3333, 0.8333, 0.0985], ["Si", 0.1667, 1.0, 0.0985], ["Si", 0.3333, 0.3333, 0.0985], ["Si", 0.5, 0.6667, 0.0985], ["Si", 0.5, 0.1667, 0.0985], ["Si", 0.6667, 0.5, 0.0985], ["Si", 0.8333, 0.8333, 0.0985], ["Si", 0.6667, 1.0, 0.0985], ["Si", 0.8333, 0.3333, 0.0985], ["Si", 0.0, 0.6667, 0.0985], ["Si", 0.0, 0.1667, 0.0985], ["C", 0.1667, 0.6667, 0.1109], ["C", 0.3333, 0.0, 0.1109], ["C", 0.1667, 0.1667, 0.1109], ["C", 0.3333, 0.5, 0.1109], ["C", 0.5, 0.8333, 0.1109], ["C", 0.5, 0.3333, 0.1109], ["C", 0.6667, 0.6667, 0.1109], ["C", 0.8333, 0.0, 0.1109], ["C", 0.6667, 0.1667, 0.1109], ["C", 0.8333, 0.5, 0.1109], ["C", 0.0, 0.8333, 0.1109], ["C", 0.0, 0.3333, 0.1109], ["Si", 0.1667, 0.6667, 0.1478], ["Si", 0.3333, 0.0, 0.1478], ["Si", 0.1667, 0.1667, 0.1478], ["Si", 0.3333, 0.5, 0.1478], ["Si", 0.5, 0.8333, 0.1478], ["Si", 0.5, 0.3333, 0.1478], ["Si", 0.6667, 0.6667, 0.1478], ["Si", 0.8333, 0.0, 0.1478], ["Si", 0.6667, 0.1667, 0.1478], ["Si", 0.8333, 0.5, 0.1478], ["Si", 0.0, 0.8333, 0.1478], ["Si", 0.0, 0.3333, 0.1478], ["C", 1.0, 0.5, 0.16], ["C", 0.1667, 0.8333, 0.16], ["C", 0.0, 0.0, 0.16], ["C", 0.1667, 0.3333, 0.16], ["C", 0.3333, 0.6667, 0.16], ["C", 0.3333, 0.1667, 0.16], ["C", 0.5, 0.5, 0.16], ["C", 0.6667, 0.8333, 0.16], ["C", 0.5, 1.0, 0.16], ["C", 0.6667, 0.3333, 0.16], ["C", 0.8333, 0.6667, 0.16], ["C", 0.8333, 0.1667, 0.16], ["Si", 1.0, 0.5, 0.1971], ["Si", 0.1667, 0.8333, 0.1971], ["Si", 0.0, 0.0, 0.1971], ["Si", 0.1667, 0.3333, 0.1971], ["Si", 0.3333, 0.6667, 0.1971], ["Si", 0.3333, 0.1667, 0.1971], ["Si", 0.5, 0.5, 0.1971], ["Si", 0.6667, 0.8333, 0.1971], ["Si", 0.5, 1.0, 0.1971], ["Si", 0.6667, 0.3333, 0.1971], ["Si", 0.8333, 0.6667, 0.1971], ["Si", 0.8333, 0.1667, 0.1971], ["C", 0.1667, 0.6667, 0.2094], ["C", 0.3333, 0.0, 0.2094], ["C", 0.1667, 0.1667, 0.2094], ["C", 0.3333, 0.5, 0.2094], ["C", 0.5, 0.8333, 0.2094], ["C", 0.5, 0.3333, 0.2094], ["C", 0.6667, 0.6667, 0.2094], ["C", 0.8333, 0.0, 0.2094], ["C", 0.6667, 0.1667, 0.2094], ["C", 0.8333, 0.5, 0.2094], ["C", 0.0, 0.8333, 0.2094], ["C", 0.0, 0.3333, 0.2094], ["H", 0.1667, 0.6667, 0.2304], ["H", 0.3333, 0.0, 0.2304], ["H", 0.1667, 0.1667, 0.2304], ["H", 0.3333, 0.5, 0.2304], ["H", 0.5, 0.8333, 0.2304], ["H", 0.5, 0.3333, 0.2304], ["H", 0.6667, 0.6667, 0.2304], ["H", 0.8333, 0.0, 0.2304], ["H", 0.6667, 0.1667, 0.2304], ["H", 0.8333, 0.5, 0.2304], ["H", 0.0, 0.8333, 0.2304], ["H", 0.0, 0.3333, 0.2304], ["Ta", 0.1701, 0.9618, 0.6631], ["Sr", 0.425, 0.8274, 0.8674], ["Sr", 0.0173, 0.7277, 0.938], ["O", 0.8263, 0.6834, 0.9668], ["Sr", 0.456, 0.16, 0.7025], ["O", 0.6624, 0.8373, 0.5704], ["O", 0.2787, 0.0559, 0.8416], ["O", 0.0529, 0.6862, 0.7869], ["O", 0.9728, 0.4336, 0.6786], ["Sr", 0.3116, 0.2483, 0.774], ["O", 0.689, 0.5833, 0.8955], ["O", 0.6796, 0.3344, 0.9659], ["O", 0.681, 0.3175, 0.5679], ["O", 0.6805, 0.2575, 0.6771], ["Sr", 0.4723, 0.452, 0.8746], ["Sr", 0.2135, 0.2161, 0.943], ["O", 0.3247, 0.9327, 0.6806], ["Sr", 0.6198, 0.4568, 0.5969], ["O", 0.6903, 0.6001, 0.689], ["O", 0.0698, 0.7539, 0.6535], ["O", 0.0196, 0.0284, 0.5702], ["Sr", 0.0858, 0.3011, 0.6552], ["O", 0.8309, 0.3188, 0.7907], ["Sr", 0.8204, 0.5277, 0.8072], ["Sr", 0.2014, 0.1385, 0.6079], ["O", 0.1391, 0.9911, 0.7676], ["O", 0.6169, 0.7998, 0.9675], ["O", 0.8502, 0.9441, 0.8037], ["O", 0.8464, 0.4709, 0.6137], ["Sr", 0.2039, 0.6617, 0.6885], ["O", 0.1807, 0.8412, 0.5699], ["Sr", 0.8299, 0.5004, 0.8744], ["Ta", 0.8279, 0.3057, 0.5963], ["O", 0.3792, 0.2484, 0.9054], ["O", 0.299, 0.0199, 0.63], ["Sr", 0.7979, 0.8029, 0.8721], ["Sr", 0.3017, 0.8676, 0.7789], ["O", 0.3869, 0.8094, 0.6208], ["O", 0.1257, 0.286, 0.7572], ["O", 0.8802, 0.4225, 0.7292], ["O", 0.1533, 0.3604, 0.9671], ["Sr", 0.931, 0.0309, 0.7584], ["Sr", 0.8285, 0.8676, 0.6853], ["O", 0.2865, 0.4853, 0.6868], ["Sr", 0.4645, 0.4727, 0.6612], ["O", 0.8964, 0.6992, 0.8436], ["Sr", 0.4986, 0.1342, 0.9382], ["Sr", 0.8282, 0.5382, 0.6592], ["Ta", 0.8286, 0.2831, 0.7011], ["O", 0.6589, 0.1405, 0.7253], ["O", 0.3011, 0.3987, 0.6212], ["Sr", 0.9484, 0.3586, 0.9423], ["Sr", 0.2223, 0.0097, 0.89], ["O", 0.3126, 0.6502, 0.5686], ["Sr", 0.5095, 0.0145, 0.6483], ["Sr", 0.4813, 0.674, 0.6032], ["O", 0.821, 0.6611, 0.5702], ["Sr", 0.6183, 0.7204, 0.8041], ["O", 0.9856, 0.9403, 0.905], ["Sr", 0.8255, 0.9361, 0.9433], ["Sr", 0.4259, 0.9966, 0.5889], ["O", 0.8398, 0.1791, 0.5676], ["Sr", 0.8499, 0.8461, 0.6017], ["Sr", 0.3716, 0.7628, 0.9503], ["O", 0.4323, 0.3068, 0.7345], ["O", 0.3524, 0.1627, 0.9682], ["Sr", 0.6611, 0.3084, 0.7583], ["O", 0.0176, 0.544, 0.9691], ["O", 0.2021, 0.8344, 0.9681], ["O", 0.5389, 0.699, 0.8536], ["O", 0.0656, 0.925, 0.6973], ["O", 0.0261, 0.0082, 0.9673], ["Sr", 0.5998, 0.5748, 0.7316], ["O", 0.3513, 0.1704, 0.5696], ["O", 0.5329, 0.8717, 0.7828], ["Sr", 0.6385, 0.504, 0.9412], ["O", 0.5778, 0.3495, 0.8433], ["O", 0.9825, 0.3023, 0.6134], ["O", 0.4665, 0.4919, 0.5678], ["O", 0.2589, 0.756, 0.7364], ["Sr", 0.1216, 0.6873, 0.608], ["Sr", 0.1959, 0.2647, 0.7121], ["O", 0.0245, 0.9941, 0.6433], ["O", 0.9702, 0.5235, 0.9086], ["O", 0.9992, 0.478, 0.5694], ["O", 0.6435, 0.5324, 0.7784], ["O", 0.9152, 0.1651, 0.6965], ["O", 0.8263, 0.1423, 0.966], ["O", 0.5615, 0.0573, 0.844], ["O", 0.6594, 0.1628, 0.6121], ["O", 0.6635, 0.6445, 0.6282], ["Sr", 0.18, 0.3946, 0.5827], ["O", 0.3711, 0.8963, 0.9077], ["Sr", 0.0409, 0.8901, 0.8125], ["Sr", 0.7226, 0.0777, 0.8065], ["Sr", 0.0468, 0.7856, 0.7374], ["O", 0.2837, 0.181, 0.6731], ["O", 0.4613, 0.4812, 0.968], ["Ta", 0.4736, 0.1586, 0.8319], ["Sr", 0.5432, 0.8864, 0.7357], ["Sr", 0.0525, 0.4649, 0.7643], ["O", 0.7387, 0.8407, 0.731], ["O", 0.4731, 0.1485, 0.7957], ["O", 0.5031, 0.9864, 0.9691]]}, "definitions": "The barrier for holes is the channel's valence edge less the insulator's, and that for electrons is the insulator's conduction edge less the channel's. By our own rule, the glass's valence edge passes over one filled level for every 20 anions, which in oxides usually puts it 0.2 to 0.7 eV under the highest, and with nitrogen can put it further. Its conduction edge passes over up to as many empty levels that are spread over fewer than ten atoms.", "run_times": ["r²SCAN and HSE06 on the channel's crystal (8 atoms): 8 s on 16 vCPUs (Intel Xeon).", "melt, quench and vibrations of the glass with PET-MAD, 6 runs (96 atoms): 1,428 to 1,767 s each on 4 vCPUs (AMD EPYC).", "r²SCAN relaxation of the glass in the DFT code, 6 runs (96 atoms): 435 to 819 s each on 16 vCPUs (Intel Xeon).", "levels of the glass in the DFT code, once with HSE06 and twice with dielectric-dependent PBE0, 6 runs (96 atoms): 365 to 717 s each on 16 vCPUs (Intel Xeon).", "melt and quench of the insulator on the channel with PET-MAD, 10 runs (272 atoms): 841 to 1,869 s each on 16 vCPUs (AMD EPYC, Intel Xeon).", "r²SCAN relaxation of the stack in the DFT code, 10 runs (368 atoms): 264 to 881 s each on 16 vCPUs (Intel Xeon)."]}